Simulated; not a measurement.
{"formula": "MgIn19", "space_group": "P4/mmm", "property": "electric field gradients and quadrupole couplings", "method": {"name": "r²SCAN", "program": "dft", "known_error": "In our tests on 74 crystals, 83 quadrupole couplings of various elements lay typically 10% from the measured ones, and within 25% four times in five, though small ones can be far off."}, "notes": ["Spin–orbit coupling is left out, which can move the gradients at and beside In. In our tests it moved some heavy elements' by next to nothing, and Bi's in Bi₂Se₃ by over half."], "caution": "Some of these results are doubtful; see the notes after them.", "values": {"sites": null}, "structure": {"cell": {"a": 4.666, "c": 23.782}, "sites": [["Mg", "1a", 0, 0, 0], ["In", "1c", 0.5, 0.5, 0], ["In", "2e", 0, 0.5, 0.5], ["In", "2g", 0, 0, 0.1958], ["In", "2g", 0, 0, 0.3985], ["In", "2h", 0.5, 0.5, 0.1955], ["In", "2h", 0.5, 0.5, 0.3985], ["In", "4i", 0, 0.5, 0.095], ["In", "4i", 0, 0.5, 0.2972]], "relaxed_in": "r²SCAN", "starting_structure": "a guess, made by putting other elements into another crystal's structure, and relaxing or resizing it with learned potentials"}, "ground_state": {"method": "r²SCAN", "program": "dft", "energy_above_hull_meV_per_atom": 6, "magnetic_order": "none"}, "notes_on_the_results": {"notes": ["The gradients are for atoms at rest. Vzz is the tensor's principal value of largest size, in 10²¹ V/m², and η its asymmetry. C_Q is the size of eQVzz/h, for ¹¹⁵In, which has spin 9/2 and Q = +772 mb (Stone, IAEA, INDC(NDS)-0833, 2021). A site's number counts its element's sites in the structure's order. None is given as a value, since a gradient at In didn't settle.", "At In1, Vzz = +3.75 along c and η = 0, so ¹¹⁵In has C_Q = 70.0 MHz and its highest NQR line at 11.7 MHz.", "At In2, Vzz = +1.02 along c and η = 0.05, so ¹¹⁵In has C_Q = 19.0 MHz and its highest NQR line at 3.17 MHz. A coarser mesh of k-points changes it by 19%.", "The gradient at In3 didn't settle, since its Vzz of about +0.92 changes by 0.24 on a coarser mesh of k-points.", "At In4, Vzz = +0.99 along c and η = 0, so ¹¹⁵In has C_Q = 18.4 MHz and its highest NQR line at 3.07 MHz. A coarser mesh of k-points changes it by 13%.", "The gradient at In5 didn't settle, since its Vzz of about +0.29 changes by 0.21 on a coarser mesh of k-points.", "At In6, Vzz = +0.65 along c and η = 0, so ¹¹⁵In has C_Q = 12.2 MHz and its highest NQR line at 2.03 MHz. A coarser mesh of k-points changes it by 15%.", "At In7, Vzz = +1.56 at right angles to c and η = 0.33, so ¹¹⁵In has C_Q = 29.1 MHz and its highest NQR line at 4.80 MHz. A coarser mesh of k-points changes it by 13%.", "The gradient at In8 didn't settle, since its Vzz of about +0.86 changes by 0.35 on a coarser mesh of k-points.", "By Löwdin's projections, In1's p orbital along the axis of Vzz holds 0.60 electrons, and the two across it 0.76 each on average; In2's p orbital along the axis of Vzz holds 0.55 electrons, and the two across it 0.57 each on average; In7's p orbital along the axis of Vzz holds 0.58 electrons, and the two across it 0.66 each on average. These counts move charge from anions to cations, so they compare only between sites with like neighbours, and to about 0.03 electron. In our tests an imbalance of under 0.2 electron followed the gradient poorly.", "Vzz at other sites: Mg −0.09. Vzz at Mg is unsure, since it changes much with the k-points.", "At another element's site that isn't called unsure, a coarser mesh of k-points may change the gradient by up to a quarter, or by 0.04 × 10²¹ V/m² where it is small.", "The remaining notes are on the crystal's structure and ground state.", "Another structure of this formula, one built by analogy with a form of MgCd₄In₁₅, in space group P4/mmm, which starts out like the crystal and relaxes to a lower minimum, lies 5 meV per atom below the crystal."]}, "run_times": {"this_property": ["r²SCAN single point with electric field gradients, 2 runs (20 atoms): 17 s (256 k-points) and 30 s (392 k-points) on 16 vCPUs (Intel Xeon).", "r²SCAN single point (20 atoms, 400 k-points): 59 s on 16 vCPUs (Intel Xeon).", "Together these used 28 vCPU-minutes."]}}